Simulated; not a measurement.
{"formula": "CdZn4O5", "space_group": "I-4m2", "property": "effective masses", "method": {"name": "r²SCAN without spin–orbit coupling or phonons, as the bare bands' conductivity masses, averaged over each edge's carriers at 300 K", "program": "The DFT code and BoltzTraP2 26.3.1"}, "notes": ["A carrier's mass is the harmonic mean over directions.", "The distance to the next band is the least at one k-point, among the states within 0.1 eV of the edge.", "The remaining notes are on the crystal's structure and ground state.", "The gap of an oxide of Zn, Cd, In or tetravalent Sn in r²SCAN is often half the real one."], "caution": "Some of these results are doubtful; see the notes after them.", "structure": {"cell": {"a": 3.276, "c": 23.454}, "sites": [["Cd", "2a", 0, 0, 0], ["Zn", "4e", 0, 0, 0.2028], ["Zn", "4e", 0, 0, 0.3914], ["O", "2c", 0, 0.5, 0.25], ["O", "4f", 0, 0.5, 0.0615], ["O", "4f", 0, 0.5, 0.6557]], "relaxed_in": "r²SCAN", "starting_structure": "a calculated one, made by putting other elements into a structure from the Materials Project or the Crystallography Open Database and relaxing it with the learned potential PET-OMat"}, "values": {"electron_mass_mₑ": 0.16, "electron_masses_by_direction_mₑ": {"in the ab plane": 0.16, "along c": 0.16}, "electron_density_of_states_mass_mₑ": 0.15, "effective_density_of_conduction_states_at_300_K_per_cm3": 1.5e+18, "conduction_bottom_at": "Γ", "distance_to_the_next_conduction_band_eV": 2.08, "hole_mass_mₑ": 1.9, "hole_masses_by_direction_mₑ": {"in the ab plane": 1.9, "along c": 2.0}, "hole_density_of_states_mass_mₑ": 3.7, "effective_density_of_valence_states_at_300_K_per_cm3": 1.8e+20, "valence_top_at": "Γ", "distance_to_the_next_valence_band_eV": 0.0}, "ground_state": {"method": "r²SCAN", "program": "dft", "energy_above_hull_meV_per_atom": 38, "magnetic_order": "none"}, "notes_on_the_results": {"notes": ["Two bands meet at the valence top.", "The gap of these bands, 0.72 eV, is well under HSE06's with spin–orbit coupling, 1.87, so a light band's mass is probably too light."], "on_the_method": {"known_error": "These bands' gap is far from HSE06's, which our tests don't cover, and a light band's mass can then be off by a factor of two or more."}}, "run_times": {"this_property": ["r²SCAN single point with band energies, 3 runs (10 atoms, 200 k-points): from 10 s (bands at 51 k-points) to 15 s (bands at 131 k-points) on 4 vCPUs (AMD EPYC), summing to 39 s.", "r²SCAN single point with band energies, 3 runs (10 atoms, 200 k-points): from 10 s to 20 s (both of those: bands at 320 k-points) on 16 vCPUs (AMD EPYC), summing to 45 s.", "BoltzTraP2, band interpolation and Boltzmann transport (10 atoms, 6 bands, 474 irreducible k-points): 20 s on 4 vCPUs (AMD EPYC).", "Together these used 16 vCPU-minutes."]}}